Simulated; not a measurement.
{"material": "amorphous Ge₂₄Te₅₇Se₁₉", "family": "selector and phase-change alloys", "design": {"base": "Te", "second": "Ge", "second_percent": 24, "third": "Se", "third_percent": 19, "fourth": null, "fourth_percent": 0}, "nominal_atomic_percent": {"Ge": 24.0, "Se": 19.0, "Te": 57.0}, "method": "One cell of this glass, which learned potentials quenched from the melt and DFT then relaxed. One cell's values scatter about the glass's. The melts were cooled under a load, which was chosen to bring six trial glasses near their measured densities. So fast a quench leaves more disorder than a real glass has, and the composition may really crystallise or unmix. VASP then calculated the cells in r²SCAN+rVV10 at one k-point, without spin. A cell counts as relaxed if no force is over 0.15 eV/Å. A learned potential proposes how the ions follow a strain or a field, and directions in which it slides are pinned. That can leave one cell's modulus a fifth too high. The moduli are Voigt's averages, an upper bound. Neighbours are counted within 0.4 Å of the sum of their covalent radii but not across four-membered rings, and their means are over the atoms. The mean bond length averages each kind of bond's median. The formation energy is from the elements' crystals and molecules, whose runs had their own cutoff and k-meshes, with no correction. The electrons' responses are plain r²SCAN's. The spectrum is of independent electrons on a finer mesh, with the empty bands raised by HSE06's shift. Tauc's line is fitted where α is 100,000 to 400,000 per cm. The index is at 1550 nm, from that spectrum alone. The index leaves out the defects' absorption, below the Tauc gap or under 0.25 eV in r²SCAN. A nearly gapless cell's index can be a fifth from the others'.", "check_against_measurements": {"summary": "Against measurements on chalcogenide films and glasses, this method's mean error, and its root-mean-square error in a change, were: density 3% low and 4% (32 cases, and 1 with no value); Young's modulus 14% low and 20% (32 cases); index 7% high and 11% (18 cases); dielectric constant κ 4% high and 24% (8 cases, and 2 with no value); Tauc gap 22% low and 29% (27 cases). Over amorphous materials of all sorts, they were 1% high and 2% for 50 bond lengths, and 1% high and 13% for 53 coordination numbers. Between like materials the Tauc gap did no better than predicting no change. There were too few cases to judge dielectric constant κ. No formation energy or thermal conductivity was compared.", "properties": {"density": {"bar": "met", "least_change_taken_as_resolved": "10%"}, "Young's modulus": {"bar": "missed, with an error in a change of 20%, against a bar of 13% and 44% for predicting no change", "least_change_taken_as_resolved": "22%"}, "refractive index": {"bar": "missed, with an error in a change of 11%, against a bar of 3.5% and 22% for predicting no change", "least_change_taken_as_resolved": "13%"}, "mean bond length": {"bar": "missed, with an error in a change of 2.7% among films, against a bar of 2% and 22% for predicting no change", "least_change_taken_as_resolved": "4%"}, "mean coordination number": {"bar": "missed, with an error in a change of 13% (15% among films), against a bar of 10% and 69% for predicting no change", "least_change_taken_as_resolved": "17%"}}, "failed": {"Tauc gap, between like materials": "an error in a change of 29%, against a bar of 9% and 24% for predicting no change"}}, "atoms_in_the_cell": {"Ge": 24, "Se": 19, "Te": 57}, "density_g_per_cm3": 5.192, "youngs_modulus_gpa": 21.893, "mean_coordination": 2.58, "mean_bond_length_angstrom": 2.617, "formation_energy_ev_per_atom": 0.003, "static_dielectric_constant": 22.868, "refractive_index": 3.984, "tauc_gap_ev": 0.669, "bulk_modulus_gpa": 15.313, "shear_modulus_gpa": 8.676, "electronic_dielectric_constant": 14.013, "hse06_gap_between_levels_at_gamma_ev": 0.751, "failures": [], "structure_from_the_learned_potential": {"cubic_cell_side_angstrom": 14.933, "positions_angstrom": {"Ge": [[11.116, 0.933, 12.629], [14.361, 3.411, 12.522], [14.441, 8.479, 5.559], [6.775, 14.448, 13.111], [9.829, 5.172, 7.911], [1.006, 8.831, 0.418], [13.016, 7.831, 2.182], [14.819, 3.103, 6.072], [11.931, 0.462, 6.146], [6.63, 6.727, 7.425], [5.205, 2.281, 14.734], [12.137, 1.774, 4.064], [14.803, 8.593, 9.01], [5.319, 3.84, 3.113], [4.116, 14.37, 3.525], [10.882, 12.042, 7.783], [0.717, 0.485, 3.754], [2.954, 10.304, 9.997], [10.273, 13.743, 11.556], [12.74, 13.291, 14.249], [9.771, 8.763, 8.849], [13.831, 7.081, 12.172], [7.294, 13.933, 1.201], [11.509, 5.274, 0.058]], "Se": [[13.614, 0.677, 2.546], [10.169, 6.619, 9.79], [4.676, 0.659, 12.947], [11.226, 6.25, 2.217], [1.754, 12.219, 9.239], [1.575, 2.573, 4.464], [2.187, 14.599, 2.103], [11.116, 3.332, 8.562], [10.064, 1.74, 2.95], [12.636, 9.127, 4.135], [11.637, 9.756, 7.711], [11.746, 0.457, 14.865], [7.538, 4.509, 7.499], [13.735, 5.076, 10.9], [2.101, 8.089, 9.617], [8.144, 0.752, 14.561], [4.155, 4.811, 9.505], [6.527, 12.445, 14.365], [13.41, 9.044, 10.865]], "Te": [[10.432, 6.531, 5.754], [9.471, 12.955, 2.422], [2.008, 2.782, 12.594], [3.408, 2.666, 8.302], [5.476, 4.816, 13.415], [3.757, 14.513, 6.161], [13.755, 6.636, 7.46], [7.646, 5.028, 3.086], [14.064, 1.038, 7.541], [8.49, 8.406, 6.502], [13.72, 3.891, 0.076], [11.477, 7.324, 13.372], [3.025, 10.414, 6.124], [1.553, 11.479, 4.025], [5.148, 12.038, 2.777], [0.357, 6.475, 2.182], [10.792, 11.824, 13.247], [2.615, 2.944, 0.644], [4.25, 4.376, 5.473], [8.755, 3.086, 4.76], [4.701, 7.034, 5.705], [12.794, 9.541, 0.142], [6.344, 4.366, 10.842], [0.654, 13.61, 5.638], [7.771, 7.278, 0.569], [8.294, 12.09, 7.866], [8.184, 14.083, 5.669], [6.024, 7.599, 9.858], [13.336, 1.305, 11.287], [9.295, 3.975, 14.679], [7.797, 14.097, 10.762], [7.153, 8.74, 13.286], [3.844, 5.318, 1.454], [13.798, 12.035, 1.391], [3.575, 11.153, 12.455], [9.982, 3.252, 12.13], [7.272, 9.058, 2.668], [5.682, 11.079, 5.266], [1.686, 7.881, 4.202], [1.074, 4.825, 7.643], [9.748, 1.264, 7.344], [11.795, 12.89, 5.486], [14.845, 10.513, 7.216], [1.322, 11.608, 14.295], [1.644, 1.353, 10.028], [9.451, 10.413, 1.548], [1.174, 7.042, 13.373], [8.816, 10.507, 10.403], [12.888, 4.208, 4.691], [5.307, 10.158, 8.845], [5.893, 1.133, 2.5], [14.862, 13.675, 12.76], [4.462, 7.924, 13.075], [3.054, 13.684, 11.072], [6.209, 0.724, 6.814], [3.756, 8.856, 0.678], [12.086, 13.38, 9.662]]}}, "structure_relaxed_by_dft": {"cubic_cell_side_angstrom": 14.983, "positions_angstrom": {"Ge": [[11.129, 1.057, 12.631], [14.374, 3.521, 12.588], [14.486, 8.53, 5.57], [6.679, 14.457, 13.308], [9.927, 5.237, 7.918], [0.97, 8.968, 0.467], [13.0, 7.962, 2.18], [14.922, 3.158, 6.046], [11.992, 0.548, 6.197], [6.633, 6.688, 7.398], [5.114, 2.261, 14.919], [12.248, 1.739, 4.051], [14.827, 8.626, 9.049], [5.383, 3.699, 2.616], [4.239, 14.089, 3.593], [10.868, 12.134, 7.895], [0.815, 0.444, 3.76], [2.916, 10.363, 10.088], [10.188, 13.897, 11.666], [12.725, 13.465, 14.262], [9.768, 8.834, 8.856], [13.855, 7.2, 12.241], [7.637, 13.937, 1.247], [11.458, 5.372, 0.077]], "Se": [[13.76, 0.669, 2.535], [10.274, 6.701, 9.77], [4.503, 0.42, 13.247], [11.199, 6.375, 2.229], [1.79, 12.274, 9.246], [1.653, 2.532, 4.498], [2.337, 14.634, 2.145], [11.273, 3.444, 8.571], [10.198, 1.652, 2.872], [12.706, 9.27, 4.148], [11.627, 9.856, 7.737], [11.839, 0.641, 14.87], [7.657, 4.528, 7.526], [13.81, 5.208, 10.949], [2.077, 8.129, 9.693], [8.218, 0.711, 14.63], [4.321, 4.805, 9.381], [6.57, 12.474, 14.679], [13.421, 9.127, 10.881]], "Te": [[10.427, 6.579, 5.723], [9.563, 12.776, 2.622], [1.974, 2.937, 12.709], [3.3, 2.813, 8.041], [5.577, 4.49, 13.302], [3.872, 14.445, 6.219], [13.762, 6.733, 7.459], [7.784, 4.932, 2.822], [14.151, 1.115, 7.544], [8.519, 8.431, 6.501], [13.686, 4.044, 0.103], [11.47, 7.393, 13.387], [3.102, 10.385, 6.224], [1.526, 11.417, 4.152], [5.139, 11.7, 2.815], [0.287, 6.588, 2.229], [10.647, 12.052, 13.457], [2.458, 3.047, 0.6], [4.685, 4.107, 5.231], [8.839, 3.05, 4.573], [4.686, 6.782, 5.688], [12.729, 9.692, 0.117], [6.37, 3.951, 10.758], [0.725, 13.664, 5.669], [7.698, 7.253, 0.524], [8.277, 12.187, 8.005], [8.28, 14.208, 5.852], [6.076, 7.587, 9.838], [13.365, 1.429, 11.287], [9.247, 4.043, 14.746], [7.65, 14.102, 10.912], [7.032, 8.723, 13.266], [3.698, 5.438, 1.351], [13.79, 12.138, 1.322], [3.542, 11.297, 12.496], [10.003, 3.383, 12.171], [7.153, 8.923, 2.713], [5.767, 10.984, 5.363], [1.688, 7.964, 4.215], [1.179, 4.916, 7.539], [9.851, 1.348, 7.471], [11.857, 12.99, 5.635], [14.939, 10.503, 7.235], [1.212, 11.735, 14.275], [1.799, 1.513, 9.983], [9.393, 10.247, 1.663], [1.112, 7.146, 13.491], [8.811, 10.496, 10.486], [12.988, 4.199, 4.636], [5.318, 10.148, 8.961], [6.22, 0.583, 2.77], [14.863, 13.843, 12.751], [4.347, 8.01, 13.067], [3.076, 13.828, 11.032], [6.227, 0.784, 6.881], [3.682, 9.083, 0.581], [12.038, 13.383, 9.844]]}}, "run_times": ["melt and quench on a learned NEP in LAMMPS, and an anneal on PET-MAD-S 1.6, 6 runs (100 atoms): 920 to 1,927 s each on 4 vCPUs (AMD EPYC).", "r²SCAN+rVV10 relaxation in VASP, 6 runs (100 atoms): 928 to 2,955 s each on 16 vCPUs (AMD EPYC).", "r²SCAN response to a field in VASP, 2 runs (100 atoms): 3,159 to 3,818 s each on 16 vCPUs (AMD EPYC).", "r²SCAN+rVV10 force constants in VASP, 2 runs (100 atoms): 818 to 835 s each on 16 vCPUs (AMD EPYC).", "r²SCAN+rVV10 elastic constants in VASP, 6 runs (100 atoms): 864 to 2,041 s each on 16 vCPUs (AMD EPYC, Intel Xeon).", "HSE06 levels in VASP, 4 runs (100 atoms): 166 to 296 s each on 16 vCPUs (AMD EPYC, Intel Xeon).", "r²SCAN optical spectrum in VASP, 4 runs (100 atoms): 679 to 925 s each on 16 vCPUs (AMD EPYC).", "r²SCAN response to a field in VASP, with no result, 2 runs: 98 to 11,288 s each on 16 vCPUs (AMD EPYC, Intel Xeon)."]}